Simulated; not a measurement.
{"material": "amorphous HfTiO₄ on GaN", "family": "amorphous insulators on GaN and silicon carbide", "design": {"channel": "GaN", "host": "Ti", "guest": "Hf", "share": 0.5, "nitrogen": 0}, "what": "one periodic stack of amorphous HfTiO₄ and GaN(0001), with two interfaces", "formula": "Ga120Hf18Ti18H18N120O81", "method": "Quenched from the melt with the learned potential PET-MAD, and partly relaxed in r²SCAN with the channel's inner planes held. The barriers use this stack's line-up, HSE06 edges for the channel, and dielectric-dependent PBE0 edges for the vibrating glass. The channel is two mirrored halves, whose backs are capped with hydrogen and face each other across a gap.", "check_against_measurements": {"summary": "Barriers for holes were compared with 18 photoemission values from three groups, mostly of simple oxides on GaN. A change of insulator within one group's values was 0.63 eV off, against 1.03 eV for predicting no change, but among the metal oxides alone it was hardly better than predicting no change. Barriers for electrons failed the same check (1.6 eV off, no better than no change), and oxynitrides, the interface's own dipole and the other properties are unchecked.", "properties": {"barrier for holes": {"bar": "missed, with an error in a change of 0.63 eV, where 0.5 was allowed and predicting no change gives 1.03", "least_change_taken_as_resolved": "0.65 eV"}}, "failed": {"barrier for electrons": "an error in a change of 1.63 eV, against a bar of 0.50 and 1.60 for predicting no change"}}, "known_limit": "Against 12 measured cases on GaN and SiC, ten of this method's conduction edges were within about 0.8 eV, as often high as low. MgO's was about 3 eV too low, and that of an oxide of Al and Ti 1.5 eV too high. So a change in the barrier for electrons between insulators was no better than predicting none.", "caveats": ["By our own rule, a cell is partly crystallised if its cations' strongest Bragg peak is over half a perfect crystal's. Glassy ones have 0.15 to 0.4 of it, and some lie between.", "The hybrid's gaps of these glasses can miss those of real films by about 2 eV either way. Silica's is 9.9 eV against a measured 8.9 (Afanas'ev and Stesmans, 2000), and MgO's barriers on GaN are 2.3 eV for holes and 0.1 for electrons, against a measured 1.2 and 2.8 (Supardan and colleagues, 2019)."], "against_photoemission": "This very pair wasn't compared. In the check's HfO₂ on GaN, the barrier for holes is 0.31 eV above the median of 2 series of measurements (whose values span 1.3 eV). In the check's TiO₂ on GaN, the insulator's conduction edge over the channel's valence edge is 0.53 eV above one group's measured value, and the barrier for holes is 0.34 eV above one group's measured value. This design may miss by another amount.", "quench_ps": 13.8, "partly_crystallised": false, "strongest_bragg_peak_of_the_cations": 0.24, "barriers_ev": {"electrons": 1.643, "holes": 0.332}, "r2scan_gap_at_one_k_point_ev": 2.124, "largest_force_left_ev_angstrom": 0.049, "structure_from_learned_potential": {"lattice_angstrom": [[9.567, 5.524, 0.0], [-9.567, 5.524, 0.0], [0.0, 0.0, 46.327]], "sites_fractional": [["Ga", 0.999, 0.5009, 0.6042], ["Ga", 0.1692, 0.8364, 0.6036], ["Ga", 0.0013, 0.9963, 0.6076], ["Ga", 0.1639, 0.334, 0.6035], ["Ga", 0.3335, 0.6673, 0.6032], ["Ga", 0.3332, 0.1688, 0.604], ["Ga", 0.4949, 0.5014, 0.6056], ["Ga", 0.6663, 0.8318, 0.6057], ["Ga", 0.5003, 0.0022, 0.6019], ["Ga", 0.6655, 0.3349, 0.606], ["Ga", 0.8328, 0.6661, 0.6072], ["Ga", 0.8273, 0.1625, 0.6067], ["N", 0.1668, 0.6683, 0.5905], ["N", 0.3333, 0.0022, 0.59], ["N", 0.1638, 0.1654, 0.5922], ["N", 0.3314, 0.4999, 0.5901], ["N", 0.5023, 0.8341, 0.591], ["N", 0.4997, 0.3373, 0.5921], ["N", 0.6656, 0.666, 0.5923], ["N", 0.835, 0.9985, 0.593], ["N", 0.6674, 0.1705, 0.5911], ["N", 0.8316, 0.501, 0.592], ["N", 0.9991, 0.8303, 0.5919], ["N", 0.9931, 0.3296, 0.5923], ["Ga", 0.1666, 0.667, 0.5489], ["Ga", 0.333, 0.0001, 0.5485], ["Ga", 0.1657, 0.1657, 0.5497], ["Ga", 0.3337, 0.5, 0.5487], ["Ga", 0.5008, 0.833, 0.549], ["Ga", 0.5005, 0.3343, 0.5497], ["Ga", 0.6668, 0.6666, 0.55], ["Ga", 0.834, 0.9998, 0.5503], ["Ga", 0.6678, 0.1682, 0.5493], ["Ga", 0.8329, 0.5006, 0.5499], ["Ga", 0.9993, 0.8326, 0.5499], ["Ga", 0.9985, 0.3325, 0.5497], ["N", 0.0, 0.5, 0.5358], ["N", 0.1667, 0.8333, 0.5358], ["N", 0.0, 0.0, 0.5358], ["N", 0.1667, 0.3333, 0.5358], ["N", 0.3333, 0.6667, 0.5358], ["N", 0.3333, 0.1667, 0.5358], ["N", 0.5, 0.5, 0.5358], ["N", 0.6667, 0.8333, 0.5358], ["N", 0.5, 0.0, 0.5358], ["N", 0.6667, 0.3333, 0.5358], ["N", 0.8333, 0.6667, 0.5358], ["N", 0.8333, 0.1667, 0.5358], ["Ga", 0.0, 0.5, 0.4935], ["Ga", 0.1667, 0.8333, 0.4935], ["Ga", 0.0, 0.0, 0.4935], ["Ga", 0.1667, 0.3333, 0.4935], ["Ga", 0.3333, 0.6667, 0.4935], ["Ga", 0.3333, 0.1667, 0.4935], ["Ga", 0.5, 0.5, 0.4935], ["Ga", 0.6667, 0.8333, 0.4935], ["Ga", 0.5, 0.0, 0.4935], ["Ga", 0.6667, 0.3333, 0.4935], ["Ga", 0.8333, 0.6667, 0.4935], ["Ga", 0.8333, 0.1667, 0.4935], ["N", 0.1667, 0.6667, 0.4797], ["N", 0.3333, 1.0, 0.4797], ["N", 0.1667, 0.1667, 0.4797], ["N", 0.3333, 0.5, 0.4797], ["N", 0.5, 0.8333, 0.4797], ["N", 0.5, 0.3333, 0.4797], ["N", 0.6667, 0.6667, 0.4797], ["N", 0.8333, 1.0, 0.4797], ["N", 0.6667, 0.1667, 0.4797], ["N", 0.8333, 0.5, 0.4797], ["N", 0.0, 0.8333, 0.4797], ["N", 1.0, 0.3333, 0.4797], ["Ga", 0.1667, 0.6667, 0.4375], ["Ga", 0.3333, 1.0, 0.4375], ["Ga", 0.1667, 0.1667, 0.4375], ["Ga", 0.3333, 0.5, 0.4375], ["Ga", 0.5, 0.8333, 0.4375], ["Ga", 0.5, 0.3333, 0.4375], ["Ga", 0.6667, 0.6667, 0.4375], ["Ga", 0.8333, 1.0, 0.4375], ["Ga", 0.6667, 0.1667, 0.4375], ["Ga", 0.8333, 0.5, 0.4375], ["Ga", 0.0, 0.8333, 0.4375], ["Ga", 1.0, 0.3333, 0.4375], ["N", 0.0, 0.5, 0.4236], ["N", 0.1667, 0.8333, 0.4236], ["N", 0.0, 0.0, 0.4236], ["N", 0.1667, 0.3333, 0.4236], ["N", 0.3333, 0.6667, 0.4236], ["N", 0.3333, 0.1667, 0.4236], ["N", 0.5, 0.5, 0.4236], ["N", 0.6667, 0.8333, 0.4236], ["N", 0.5, 0.0, 0.4236], ["N", 0.6667, 0.3333, 0.4236], ["N", 0.8333, 0.6667, 0.4236], ["N", 0.8333, 0.1667, 0.4236], ["Ga", 0.0, 0.5, 0.3814], ["Ga", 0.1667, 0.8333, 0.3814], ["Ga", 0.0, 0.0, 0.3814], ["Ga", 0.1667, 0.3333, 0.3814], ["Ga", 0.3333, 0.6667, 0.3814], ["Ga", 0.3333, 0.1667, 0.3814], ["Ga", 0.5, 0.5, 0.3814], ["Ga", 0.6667, 0.8333, 0.3814], ["Ga", 0.5, 0.0, 0.3814], ["Ga", 0.6667, 0.3333, 0.3814], ["Ga", 0.8333, 0.6667, 0.3814], ["Ga", 0.8333, 0.1667, 0.3814], ["N", 0.1667, 0.6667, 0.3676], ["N", 0.3333, 1.0, 0.3676], ["N", 0.1667, 0.1667, 0.3676], ["N", 0.3333, 0.5, 0.3676], ["N", 0.5, 0.8333, 0.3676], ["N", 0.5, 0.3333, 0.3676], ["N", 0.6667, 0.6667, 0.3676], ["N", 0.8333, 1.0, 0.3676], ["N", 0.6667, 0.1667, 0.3676], ["N", 0.8333, 0.5, 0.3676], ["N", 0.0, 0.8333, 0.3676], ["N", 1.0, 0.3333, 0.3676], ["H", 0.3333, 1.0, 0.3456], ["H", 0.1667, 0.1667, 0.3456], ["H", 0.3333, 0.5, 0.3456], ["H", 0.5, 0.8333, 0.3456], ["H", 0.6667, 0.6667, 0.3456], ["H", 0.6667, 0.1667, 0.3456], ["H", 0.8333, 0.5, 0.3456], ["H", 0.0, 0.8333, 0.3456], ["H", 1.0, 0.3333, 0.3456], ["Ga", 0.9996, 0.5075, 1.0], ["Ga", 0.1677, 0.8327, 0.9994], ["Ga", 0.003, 0.9987, 0.0002], ["Ga", 0.167, 0.3339, 0.0001], ["Ga", 0.3294, 0.6673, 0.0024], ["Ga", 0.3303, 0.1655, 0.9999], ["Ga", 0.4947, 0.501, 0.998], ["Ga", 0.6628, 0.8306, 0.0068], ["Ga", 0.4982, 0.0029, 0.0003], ["Ga", 0.6646, 0.3449, 0.999], ["Ga", 0.8358, 0.6704, 0.9993], ["Ga", 0.8317, 0.1708, 0.0068], ["N", 0.1647, 0.6686, 0.0155], ["N", 0.3314, 0.0001, 0.0146], ["N", 0.1638, 0.1667, 0.0144], ["N", 0.3317, 0.4998, 0.0147], ["N", 0.5002, 0.8368, 0.0146], ["N", 0.4942, 0.3346, 0.0135], ["N", 0.665, 0.6654, 0.014], ["N", 0.8319, 0.001, 0.0131], ["N", 0.6665, 0.1752, 0.0131], ["N", 0.8316, 0.5039, 0.0144], ["N", 0.0007, 0.8333, 0.014], ["N", 0.9998, 0.3371, 0.0132], ["Ga", 0.1661, 0.6674, 0.0566], ["Ga", 0.3319, 0.9997, 0.056], ["Ga", 0.1673, 0.1671, 0.056], ["Ga", 0.3339, 0.4997, 0.0561], ["Ga", 0.4984, 0.8336, 0.0571], ["Ga", 0.4987, 0.3334, 0.0555], ["Ga", 0.6663, 0.6638, 0.0565], ["Ga", 0.8349, 0.0, 0.0573], ["Ga", 0.6647, 0.1683, 0.0564], ["Ga", 0.8331, 0.5005, 0.0559], ["Ga", 0.0006, 0.8325, 0.0559], ["Ga", 0.0026, 0.3365, 0.0565], ["N", 0.0, 0.5, 0.0699], ["N", 0.1667, 0.8333, 0.0699], ["N", 0.0, 0.0, 0.0699], ["N", 0.1667, 0.3333, 0.0699], ["N", 0.3333, 0.6667, 0.0699], ["N", 0.3333, 0.1667, 0.0699], ["N", 0.5, 0.5, 0.0699], ["N", 0.6667, 0.8333, 0.0699], ["N", 0.5, 0.0, 0.0699], ["N", 0.6667, 0.3333, 0.0699], ["N", 0.8333, 0.6667, 0.0699], ["N", 0.8333, 0.1667, 0.0699], ["Ga", 0.0, 0.5, 0.1121], ["Ga", 0.1667, 0.8333, 0.1121], ["Ga", 0.0, 0.0, 0.1121], ["Ga", 0.1667, 0.3333, 0.1121], ["Ga", 0.3333, 0.6667, 0.1121], ["Ga", 0.3333, 0.1667, 0.1121], ["Ga", 0.5, 0.5, 0.1121], ["Ga", 0.6667, 0.8333, 0.1121], ["Ga", 0.5, 0.0, 0.1121], ["Ga", 0.6667, 0.3333, 0.1121], ["Ga", 0.8333, 0.6667, 0.1121], ["Ga", 0.8333, 0.1667, 0.1121], ["N", 0.1667, 0.6667, 0.1259], ["N", 0.3333, 1.0, 0.1259], ["N", 0.1667, 0.1667, 0.1259], ["N", 0.3333, 0.5, 0.1259], ["N", 0.5, 0.8333, 0.1259], ["N", 0.5, 0.3333, 0.1259], ["N", 0.6667, 0.6667, 0.1259], ["N", 0.8333, 1.0, 0.1259], ["N", 0.6667, 0.1667, 0.1259], ["N", 0.8333, 0.5, 0.1259], ["N", 0.0, 0.8333, 0.1259], ["N", 1.0, 0.3333, 0.1259], ["Ga", 0.1667, 0.6667, 0.1682], ["Ga", 0.3333, 1.0, 0.1682], ["Ga", 0.1667, 0.1667, 0.1682], ["Ga", 0.3333, 0.5, 0.1682], ["Ga", 0.5, 0.8333, 0.1682], ["Ga", 0.5, 0.3333, 0.1682], ["Ga", 0.6667, 0.6667, 0.1682], ["Ga", 0.8333, 1.0, 0.1682], ["Ga", 0.6667, 0.1667, 0.1682], ["Ga", 0.8333, 0.5, 0.1682], ["Ga", 0.0, 0.8333, 0.1682], ["Ga", 1.0, 0.3333, 0.1682], ["N", 0.0, 0.5, 0.182], ["N", 0.1667, 0.8333, 0.182], ["N", 0.0, 0.0, 0.182], ["N", 0.1667, 0.3333, 0.182], ["N", 0.3333, 0.6667, 0.182], ["N", 0.3333, 0.1667, 0.182], ["N", 0.5, 0.5, 0.182], ["N", 0.6667, 0.8333, 0.182], ["N", 0.5, 0.0, 0.182], ["N", 0.6667, 0.3333, 0.182], ["N", 0.8333, 0.6667, 0.182], ["N", 0.8333, 0.1667, 0.182], ["Ga", 0.0, 0.5, 0.2242], ["Ga", 0.1667, 0.8333, 0.2242], ["Ga", 0.0, 0.0, 0.2242], ["Ga", 0.1667, 0.3333, 0.2242], ["Ga", 0.3333, 0.6667, 0.2242], ["Ga", 0.3333, 0.1667, 0.2242], ["Ga", 0.5, 0.5, 0.2242], ["Ga", 0.6667, 0.8333, 0.2242], ["Ga", 0.5, 0.0, 0.2242], ["Ga", 0.6667, 0.3333, 0.2242], ["Ga", 0.8333, 0.6667, 0.2242], ["Ga", 0.8333, 0.1667, 0.2242], ["N", 0.1667, 0.6667, 0.2381], ["N", 0.3333, 1.0, 0.2381], ["N", 0.1667, 0.1667, 0.2381], ["N", 0.3333, 0.5, 0.2381], ["N", 0.5, 0.8333, 0.2381], ["N", 0.5, 0.3333, 0.2381], ["N", 0.6667, 0.6667, 0.2381], ["N", 0.8333, 1.0, 0.2381], ["N", 0.6667, 0.1667, 0.2381], ["N", 0.8333, 0.5, 0.2381], ["N", 0.0, 0.8333, 0.2381], ["N", 1.0, 0.3333, 0.2381], ["H", 0.3333, 1.0, 0.2601], ["H", 0.1667, 0.1667, 0.2601], ["H", 0.3333, 0.5, 0.2601], ["H", 0.5, 0.8333, 0.2601], ["H", 0.6667, 0.6667, 0.2601], ["H", 0.6667, 0.1667, 0.2601], ["H", 0.8333, 0.5, 0.2601], ["H", 0.0, 0.8333, 0.2601], ["H", 1.0, 0.3333, 0.2601], ["Ti", 0.938, 0.0858, 0.7923], ["O", 0.8143, 0.5328, 0.9142], ["O", 0.0112, 0.802, 0.9094], ["O", 0.7766, 0.1154, 0.6452], ["Hf", 0.1988, 0.1038, 0.8257], ["Ti", 0.7084, 0.4763, 0.8815], ["O", 0.7525, 0.8653, 0.8545], ["O", 0.6561, 0.409, 0.9627], ["Ti", 0.8366, 0.9542, 0.7218], ["O", 0.3173, 0.6588, 0.6429], ["O", 0.93, 0.4546, 0.8382], ["O", 0.0258, 0.046, 0.7058], ["O", 0.4975, 0.1462, 0.6916], ["O", 0.0436, 0.6897, 0.6894], ["Hf", 0.8596, 0.7922, 0.8265], ["O", 0.2185, 0.7306, 0.7878], ["O", 0.0509, 0.9358, 0.8539], ["O", 0.8229, 0.7984, 0.6984], ["O", 0.6635, 0.3618, 0.8022], ["Hf", 0.3544, 0.0012, 0.9363], ["O", 0.1671, 0.5663, 0.9132], ["O", 0.5055, 0.3192, 0.8696], ["O", 0.5878, 0.4674, 0.6941], ["O", 0.5161, 0.8513, 0.8007], ["O", 0.1102, 0.2242, 0.8067], ["O", 0.41, 0.7152, 0.748], ["O", 0.7872, 0.3808, 0.7025], ["Hf", 0.6575, 0.6542, 0.6707], ["O", 0.1919, 0.5583, 0.6882], ["Hf", 0.0901, 0.6263, 0.8242], ["Ti", 0.9099, 0.8769, 0.9271], ["O", 0.3174, 0.66, 0.9642], ["O", 0.2313, 0.2675, 0.8554], ["O", 0.0055, 0.0009, 0.9611], ["Ti", 0.3823, 0.3767, 0.878], ["O", 0.4518, 0.0133, 0.7497], ["O", 0.456, 0.8712, 0.6899], ["Hf", 0.1633, 0.1628, 0.9341], ["O", 0.6802, 0.8275, 0.7435], ["O", 0.5912, 0.0924, 0.8408], ["O", 0.1757, 0.3304, 0.9607], ["O", 0.4991, 0.5363, 0.9586], ["O", 0.05, 0.532, 0.7449], ["Ti", 0.6355, 0.9735, 0.6631], ["Hf", 0.3117, 0.5247, 0.9372], ["Hf", 0.4271, 0.4338, 0.725], ["O", 0.9616, 0.6985, 0.815], ["O", 0.0187, 0.5367, 0.6432], ["Hf", 0.573, 0.7277, 0.7809], ["O", 0.5455, 0.5201, 0.7598], ["O", 0.3786, 0.5674, 0.7945], ["O", 0.7659, 0.893, 0.7998], ["O", 0.1724, 0.7637, 0.8589], ["O", 0.0157, 0.9684, 0.6458], ["O", 0.319, 0.0576, 0.858], ["Hf", 0.6096, 0.7051, 0.8798], ["O", 0.4941, 0.6382, 0.6996], ["Ti", 0.3651, 0.0294, 0.6628], ["Ti", 0.1642, 0.6736, 0.6608], ["Ti", 0.2994, 0.494, 0.6647], ["O", 0.013, 0.9729, 0.8033], ["Ti", 0.1644, 0.9146, 0.879], ["O", 0.6563, 0.6326, 0.8083], ["O", 0.5758, 0.5085, 0.9037], ["O", 0.8129, 0.673, 0.6468], ["O", 0.113, 0.4641, 0.8007], ["O", 0.2323, 0.9808, 0.6927], ["O", 0.7294, 0.7803, 0.916], ["O", 0.4985, 0.9984, 0.642], ["O", 0.6477, 0.8237, 0.6475], ["Ti", 0.6336, 0.3307, 0.6826], ["Hf", 0.0227, 0.8773, 0.6802], ["O", 0.434, 0.6538, 0.9063], ["Ti", 0.5189, 0.8031, 0.717], ["Hf", 0.7631, 0.2904, 0.8267], ["Ti", 0.1081, 0.2458, 0.7179], ["O", 0.2824, 0.3476, 0.9122], ["O", 0.8241, 0.7034, 0.9603], ["Hf", 0.9933, 0.489, 0.7062], ["O", 0.2029, 0.8504, 0.6443], ["O", 0.754, 0.6335, 0.8612], ["Hf", 0.2548, 0.428, 0.8239], ["O", 0.4413, 0.5313, 0.8562], ["O", 0.5038, 0.091, 0.9047], ["O", 0.1773, 0.366, 0.6424], ["O", 0.178, 0.8316, 0.9596], ["O", 0.5014, 0.0159, 0.9622], ["O", 0.2663, 0.8328, 0.9084], ["O", 0.9877, 0.0452, 0.9106], ["Ti", 0.5115, 0.1511, 0.8698], ["O", 0.6672, 0.3428, 0.6454], ["O", 0.8211, 0.1434, 0.8141], ["Ti", 0.3528, 0.067, 0.7264], ["Ti", 0.5592, 0.4447, 0.7961], ["O", 0.2363, 0.0597, 0.9098], ["Hf", 0.6483, 0.9468, 0.8314], ["Ti", 0.6768, 0.5488, 0.9405], ["O", 0.2675, 0.3502, 0.6933], ["Ti", 0.3059, 0.9194, 0.7764], ["O", 0.2206, 0.5618, 0.8497], ["O", 0.9345, 0.0949, 0.7523], ["O", 0.3097, 0.1417, 0.9606], ["O", 0.9906, 0.5356, 0.9622], ["O", 0.4793, 0.5275, 0.6455], ["O", 0.3854, 0.2431, 0.7336], ["Hf", 0.3083, 0.7049, 0.8808], ["O", 0.3035, 0.0337, 0.8026], ["O", 0.3879, 0.3329, 0.8098], ["O", 0.9967, 0.2993, 0.7063], ["O", 0.2313, 0.3929, 0.7448], ["Hf", 0.0691, 0.6662, 0.9306], ["O", 0.204, 0.9476, 0.7492], ["O", 0.5068, 0.818, 0.8637], ["Hf", 0.2195, 0.5607, 0.7659], ["O", 0.713, 0.9805, 0.7007], ["O", 0.3485, 0.1541, 0.6432], ["O", 0.7132, 0.3146, 0.868]]}, "structure_after_r2scan": {"lattice_angstrom": [[9.567, 5.524, 0.0], [-9.567, 5.524, 0.0], [0.0, 0.0, 46.327]], "sites_fractional": [["Ga", 0.0001, 0.4987, 0.604], ["Ga", 0.1697, 0.8342, 0.6041], ["Ga", 0.0028, 0.9948, 0.6076], ["Ga", 0.1656, 0.3325, 0.6036], ["Ga", 0.3351, 0.6656, 0.6035], ["Ga", 0.3347, 0.1665, 0.6044], ["Ga", 0.4971, 0.5002, 0.6056], ["Ga", 0.6683, 0.8303, 0.6059], ["Ga", 0.5017, 0.9995, 0.6025], ["Ga", 0.6672, 0.3331, 0.6059], ["Ga", 0.8349, 0.6648, 0.6066], ["Ga", 0.8284, 0.1607, 0.6069], ["N", 0.1683, 0.6669, 0.5906], ["N", 0.3345, 0.9998, 0.5903], ["N", 0.1659, 0.1641, 0.5922], ["N", 0.3332, 0.4988, 0.5901], ["N", 0.5038, 0.8321, 0.5911], ["N", 0.5009, 0.3354, 0.5921], ["N", 0.6673, 0.6649, 0.5921], ["N", 0.8364, 0.9971, 0.5929], ["N", 0.6678, 0.1681, 0.5911], ["N", 0.8331, 0.4991, 0.5918], ["N", 0.0008, 0.8293, 0.5916], ["N", 0.9947, 0.3277, 0.5922], ["Ga", 0.1669, 0.6671, 0.5491], ["Ga", 0.3332, 0.9998, 0.5488], ["Ga", 0.166, 0.1656, 0.5499], ["Ga", 0.3338, 0.5, 0.5489], ["Ga", 0.5009, 0.8329, 0.5492], ["Ga", 0.5005, 0.3341, 0.5499], ["Ga", 0.6669, 0.6666, 0.55], ["Ga", 0.8341, 0.9996, 0.5505], ["Ga", 0.6676, 0.1677, 0.5494], ["Ga", 0.833, 0.5004, 0.5498], ["Ga", 0.9997, 0.8326, 0.5498], ["Ga", 0.9986, 0.3321, 0.5498], ["N", 0.0, 0.5, 0.5358], ["N", 0.1667, 0.8333, 0.5358], ["N", 0.0, 0.0, 0.5358], ["N", 0.1667, 0.3333, 0.5358], ["N", 0.3333, 0.6667, 0.5358], ["N", 0.3333, 0.1667, 0.5358], ["N", 0.5, 0.5, 0.5358], ["N", 0.6667, 0.8333, 0.5358], ["N", 0.5, 0.0, 0.5358], ["N", 0.6667, 0.3333, 0.5358], ["N", 0.8333, 0.6667, 0.5358], ["N", 0.8333, 0.1667, 0.5358], ["Ga", 0.0, 0.5, 0.4935], ["Ga", 0.1667, 0.8333, 0.4935], ["Ga", 0.0, 0.0, 0.4935], ["Ga", 0.1667, 0.3333, 0.4935], ["Ga", 0.3333, 0.6667, 0.4935], ["Ga", 0.3333, 0.1667, 0.4935], ["Ga", 0.5, 0.5, 0.4935], ["Ga", 0.6667, 0.8333, 0.4935], ["Ga", 0.5, 0.0, 0.4935], ["Ga", 0.6667, 0.3333, 0.4935], ["Ga", 0.8333, 0.6667, 0.4935], ["Ga", 0.8333, 0.1667, 0.4935], ["N", 0.1667, 0.6667, 0.4797], ["N", 0.3333, 1.0, 0.4797], ["N", 0.1667, 0.1667, 0.4797], ["N", 0.3333, 0.5, 0.4797], ["N", 0.5, 0.8333, 0.4797], ["N", 0.5, 0.3333, 0.4797], ["N", 0.6667, 0.6667, 0.4797], ["N", 0.8333, 1.0, 0.4797], ["N", 0.6667, 0.1667, 0.4797], ["N", 0.8333, 0.5, 0.4797], ["N", 0.0, 0.8333, 0.4797], ["N", 1.0, 0.3333, 0.4797], ["Ga", 0.1667, 0.6667, 0.4375], ["Ga", 0.3333, 1.0, 0.4375], ["Ga", 0.1667, 0.1667, 0.4375], ["Ga", 0.3333, 0.5, 0.4375], ["Ga", 0.5, 0.8333, 0.4375], ["Ga", 0.5, 0.3333, 0.4375], ["Ga", 0.6667, 0.6667, 0.4375], ["Ga", 0.8333, 1.0, 0.4375], ["Ga", 0.6667, 0.1667, 0.4375], ["Ga", 0.8333, 0.5, 0.4375], ["Ga", 0.0, 0.8333, 0.4375], ["Ga", 1.0, 0.3333, 0.4375], ["N", 0.0, 0.5, 0.4236], ["N", 0.1667, 0.8333, 0.4236], ["N", 0.0, 0.0, 0.4236], ["N", 0.1667, 0.3333, 0.4236], ["N", 0.3333, 0.6667, 0.4236], ["N", 0.3333, 0.1667, 0.4236], ["N", 0.5, 0.5, 0.4236], ["N", 0.6667, 0.8333, 0.4236], ["N", 0.5, 0.0, 0.4236], ["N", 0.6667, 0.3333, 0.4236], ["N", 0.8333, 0.6667, 0.4236], ["N", 0.8333, 0.1667, 0.4236], ["Ga", 0.0, 0.5, 0.3814], ["Ga", 0.1667, 0.8333, 0.3814], ["Ga", 0.0, 0.0, 0.3814], ["Ga", 0.1667, 0.3333, 0.3814], ["Ga", 0.3333, 0.6667, 0.3814], ["Ga", 0.3333, 0.1667, 0.3814], ["Ga", 0.5, 0.5, 0.3814], ["Ga", 0.6667, 0.8333, 0.3814], ["Ga", 0.5, 0.0, 0.3814], ["Ga", 0.6667, 0.3333, 0.3814], ["Ga", 0.8333, 0.6667, 0.3814], ["Ga", 0.8333, 0.1667, 0.3814], ["N", 0.1667, 0.6667, 0.3676], ["N", 0.3333, 1.0, 0.3676], ["N", 0.1667, 0.1667, 0.3676], ["N", 0.3333, 0.5, 0.3676], ["N", 0.5, 0.8333, 0.3676], ["N", 0.5, 0.3333, 0.3676], ["N", 0.6667, 0.6667, 0.3676], ["N", 0.8333, 1.0, 0.3676], ["N", 0.6667, 0.1667, 0.3676], ["N", 0.8333, 0.5, 0.3676], ["N", 0.0, 0.8333, 0.3676], ["N", 1.0, 0.3333, 0.3676], ["H", 0.3333, 1.0, 0.3456], ["H", 0.1667, 0.1667, 0.3456], ["H", 0.3333, 0.5, 0.3456], ["H", 0.5, 0.8333, 0.3456], ["H", 0.6667, 0.6667, 0.3456], ["H", 0.6667, 0.1667, 0.3456], ["H", 0.8333, 0.5, 0.3456], ["H", 0.0, 0.8333, 0.3456], ["H", 1.0, 0.3333, 0.3456], ["Ga", 0.9996, 0.5067, 0.9998], ["Ga", 0.1728, 0.8366, 0.0004], ["Ga", 0.0051, 0.9978, 0.0], ["Ga", 0.1686, 0.3321, 0.9994], ["Ga", 0.3262, 0.6647, 0.0001], ["Ga", 0.3333, 0.1662, 0.9996], ["Ga", 0.4976, 0.501, 0.9978], ["Ga", 0.6633, 0.8297, 0.006], ["Ga", 0.5013, 0.0038, 0.0004], ["Ga", 0.6651, 0.3443, 0.999], ["Ga", 0.8381, 0.6695, 0.9994], ["Ga", 0.8326, 0.1707, 0.0061], ["N", 0.1659, 0.6687, 0.0154], ["N", 0.3364, 0.0033, 0.015], ["N", 0.1658, 0.1659, 0.0143], ["N", 0.3324, 0.5007, 0.0139], ["N", 0.4982, 0.833, 0.0137], ["N", 0.4953, 0.3352, 0.0138], ["N", 0.6673, 0.6658, 0.014], ["N", 0.8333, 0.0007, 0.0128], ["N", 0.6686, 0.1757, 0.0137], ["N", 0.8326, 0.503, 0.0146], ["N", 0.0033, 0.8332, 0.0143], ["N", 0.0017, 0.3364, 0.0129], ["Ga", 0.1665, 0.6674, 0.0563], ["Ga", 0.3327, 0.0005, 0.0562], ["Ga", 0.1677, 0.1671, 0.0558], ["Ga", 0.3338, 0.5001, 0.0555], ["Ga", 0.4975, 0.8327, 0.0564], ["Ga", 0.4987, 0.3334, 0.0555], ["Ga", 0.6664, 0.6639, 0.0563], ["Ga", 0.8349, 1.0, 0.0569], ["Ga", 0.6651, 0.1686, 0.0563], ["Ga", 0.8332, 0.5004, 0.0559], ["Ga", 0.0008, 0.8324, 0.0559], ["Ga", 0.0029, 0.3364, 0.0561], ["N", 0.0, 0.5, 0.0699], ["N", 0.1667, 0.8333, 0.0699], ["N", 0.0, 0.0, 0.0699], ["N", 0.1667, 0.3333, 0.0699], ["N", 0.3333, 0.6667, 0.0699], ["N", 0.3333, 0.1667, 0.0699], ["N", 0.5, 0.5, 0.0699], ["N", 0.6667, 0.8333, 0.0699], ["N", 0.5, 0.0, 0.0699], ["N", 0.6667, 0.3333, 0.0699], ["N", 0.8333, 0.6667, 0.0699], ["N", 0.8333, 0.1667, 0.0699], ["Ga", 0.0, 0.5, 0.1121], ["Ga", 0.1667, 0.8333, 0.1121], ["Ga", 0.0, 0.0, 0.1121], ["Ga", 0.1667, 0.3333, 0.1121], ["Ga", 0.3333, 0.6667, 0.1121], ["Ga", 0.3333, 0.1667, 0.1121], ["Ga", 0.5, 0.5, 0.1121], ["Ga", 0.6667, 0.8333, 0.1121], ["Ga", 0.5, 0.0, 0.1121], ["Ga", 0.6667, 0.3333, 0.1121], ["Ga", 0.8333, 0.6667, 0.1121], ["Ga", 0.8333, 0.1667, 0.1121], ["N", 0.1667, 0.6667, 0.1259], ["N", 0.3333, 1.0, 0.1259], ["N", 0.1667, 0.1667, 0.1259], ["N", 0.3333, 0.5, 0.1259], ["N", 0.5, 0.8333, 0.1259], ["N", 0.5, 0.3333, 0.1259], ["N", 0.6667, 0.6667, 0.1259], ["N", 0.8333, 1.0, 0.1259], ["N", 0.6667, 0.1667, 0.1259], ["N", 0.8333, 0.5, 0.1259], ["N", 0.0, 0.8333, 0.1259], ["N", 1.0, 0.3333, 0.1259], ["Ga", 0.1667, 0.6667, 0.1682], ["Ga", 0.3333, 1.0, 0.1682], ["Ga", 0.1667, 0.1667, 0.1682], ["Ga", 0.3333, 0.5, 0.1682], ["Ga", 0.5, 0.8333, 0.1682], ["Ga", 0.5, 0.3333, 0.1682], ["Ga", 0.6667, 0.6667, 0.1682], ["Ga", 0.8333, 1.0, 0.1682], ["Ga", 0.6667, 0.1667, 0.1682], ["Ga", 0.8333, 0.5, 0.1682], ["Ga", 0.0, 0.8333, 0.1682], ["Ga", 1.0, 0.3333, 0.1682], ["N", 0.0, 0.5, 0.182], ["N", 0.1667, 0.8333, 0.182], ["N", 0.0, 0.0, 0.182], ["N", 0.1667, 0.3333, 0.182], ["N", 0.3333, 0.6667, 0.182], ["N", 0.3333, 0.1667, 0.182], ["N", 0.5, 0.5, 0.182], ["N", 0.6667, 0.8333, 0.182], ["N", 0.5, 0.0, 0.182], ["N", 0.6667, 0.3333, 0.182], ["N", 0.8333, 0.6667, 0.182], ["N", 0.8333, 0.1667, 0.182], ["Ga", 0.0, 0.5, 0.2242], ["Ga", 0.1667, 0.8333, 0.2242], ["Ga", 0.0, 0.0, 0.2242], ["Ga", 0.1667, 0.3333, 0.2242], ["Ga", 0.3333, 0.6667, 0.2242], ["Ga", 0.3333, 0.1667, 0.2242], ["Ga", 0.5, 0.5, 0.2242], ["Ga", 0.6667, 0.8333, 0.2242], ["Ga", 0.5, 0.0, 0.2242], ["Ga", 0.6667, 0.3333, 0.2242], ["Ga", 0.8333, 0.6667, 0.2242], ["Ga", 0.8333, 0.1667, 0.2242], ["N", 0.1667, 0.6667, 0.2381], ["N", 0.3333, 1.0, 0.2381], ["N", 0.1667, 0.1667, 0.2381], ["N", 0.3333, 0.5, 0.2381], ["N", 0.5, 0.8333, 0.2381], ["N", 0.5, 0.3333, 0.2381], ["N", 0.6667, 0.6667, 0.2381], ["N", 0.8333, 1.0, 0.2381], ["N", 0.6667, 0.1667, 0.2381], ["N", 0.8333, 0.5, 0.2381], ["N", 0.0, 0.8333, 0.2381], ["N", 1.0, 0.3333, 0.2381], ["H", 0.3333, 1.0, 0.2601], ["H", 0.1667, 0.1667, 0.2601], ["H", 0.3333, 0.5, 0.2601], ["H", 0.5, 0.8333, 0.2601], ["H", 0.6667, 0.6667, 0.2601], ["H", 0.6667, 0.1667, 0.2601], ["H", 0.8333, 0.5, 0.2601], ["H", 0.0, 0.8333, 0.2601], ["H", 1.0, 0.3333, 0.2601], ["Ti", 0.9538, 0.0759, 0.7921], ["O", 0.7997, 0.5107, 0.9145], ["O", 0.0355, 0.7818, 0.9124], ["O", 0.7771, 0.1125, 0.645], ["Hf", 0.2109, 0.0931, 0.8263], ["Ti", 0.7064, 0.4591, 0.8807], ["O", 0.7669, 0.8535, 0.8544], ["O", 0.6528, 0.4046, 0.9631], ["Ti", 0.8534, 0.9483, 0.7212], ["O", 0.3216, 0.6553, 0.6431], ["O", 0.9445, 0.4388, 0.8365], ["O", 0.0393, 0.0384, 0.7048], ["O", 0.503, 0.1398, 0.6914], ["O", 0.0474, 0.6772, 0.6898], ["Hf", 0.8723, 0.7803, 0.8266], ["O", 0.2318, 0.7221, 0.7879], ["O", 0.0632, 0.9219, 0.855], ["O", 0.8342, 0.7906, 0.6976], ["O", 0.6765, 0.3491, 0.8007], ["Hf", 0.3781, 0.0099, 0.9359], ["O", 0.1842, 0.5567, 0.9112], ["O", 0.5111, 0.3069, 0.8676], ["O", 0.5984, 0.4616, 0.6938], ["O", 0.5321, 0.8382, 0.8009], ["O", 0.1261, 0.2138, 0.8057], ["O", 0.4244, 0.7093, 0.748], ["O", 0.7955, 0.3695, 0.7021], ["Hf", 0.6658, 0.6474, 0.6708], ["O", 0.197, 0.5504, 0.6879], ["Hf", 0.1043, 0.6144, 0.8245], ["Ti", 0.9253, 0.8545, 0.9278], ["O", 0.2897, 0.6432, 0.9617], ["O", 0.2417, 0.2571, 0.855], ["O", 0.0163, 0.9919, 0.9612], ["Ti", 0.3909, 0.3669, 0.8781], ["O", 0.4577, 0.0068, 0.7498], ["O", 0.4752, 0.87, 0.6908], ["Hf", 0.1686, 0.1504, 0.9336], ["O", 0.6944, 0.8192, 0.743], ["O", 0.6072, 0.0811, 0.8407], ["O", 0.1798, 0.3209, 0.9603], ["O", 0.4987, 0.5382, 0.9591], ["O", 0.0615, 0.5241, 0.7453], ["Ti", 0.6421, 0.9675, 0.664], ["Hf", 0.3216, 0.5125, 0.9364], ["Hf", 0.4378, 0.4277, 0.7249], ["O", 0.977, 0.6887, 0.8159], ["O", 0.0211, 0.5269, 0.643], ["Hf", 0.5902, 0.7173, 0.7807], ["O", 0.5605, 0.5111, 0.759], ["O", 0.3941, 0.5567, 0.7936], ["O", 0.7819, 0.8801, 0.7993], ["O", 0.1857, 0.7525, 0.8599], ["O", 0.0198, 0.9653, 0.6455], ["O", 0.3309, 0.0445, 0.8586], ["Hf", 0.6204, 0.6933, 0.8793], ["O", 0.504, 0.6315, 0.6995], ["Ti", 0.3716, 0.0255, 0.6629], ["Ti", 0.1645, 0.6639, 0.6608], ["Ti", 0.306, 0.4885, 0.6647], ["O", 0.0276, 0.963, 0.8043], ["Ti", 0.1764, 0.9008, 0.8796], ["O", 0.6706, 0.6197, 0.8078], ["O", 0.572, 0.4925, 0.9032], ["O", 0.82, 0.6686, 0.6461], ["O", 0.1291, 0.4542, 0.8001], ["O", 0.2394, 0.968, 0.6929], ["O", 0.7453, 0.7543, 0.9152], ["O", 0.4975, 0.9862, 0.6422], ["O", 0.6552, 0.82, 0.6474], ["Ti", 0.6418, 0.3239, 0.6827], ["Hf", 0.0312, 0.8687, 0.6787], ["O", 0.4494, 0.6472, 0.9066], ["Ti", 0.536, 0.7967, 0.7178], ["Hf", 0.7755, 0.2782, 0.8254], ["Ti", 0.1211, 0.2385, 0.7179], ["O", 0.2823, 0.3366, 0.9115], ["O", 0.8291, 0.6978, 0.9608], ["Hf", 0.0017, 0.478, 0.7071], ["O", 0.1975, 0.8419, 0.6447], ["O", 0.7606, 0.619, 0.8611], ["Hf", 0.2708, 0.4192, 0.8232], ["O", 0.4524, 0.5202, 0.8556], ["O", 0.5267, 0.102, 0.9049], ["O", 0.1827, 0.3617, 0.6424], ["O", 0.2085, 0.8457, 0.9616], ["O", 0.5216, 0.0209, 0.9625], ["O", 0.3016, 0.8353, 0.9095], ["O", 0.9955, 0.0196, 0.9102], ["Ti", 0.5247, 0.1424, 0.8687], ["O", 0.6697, 0.3367, 0.6452], ["O", 0.8349, 0.131, 0.8128], ["Ti", 0.3569, 0.0582, 0.7267], ["Ti", 0.5725, 0.433, 0.7953], ["O", 0.248, 0.0523, 0.9099], ["Hf", 0.6646, 0.9361, 0.8312], ["Ti", 0.6854, 0.5435, 0.9388], ["O", 0.2789, 0.3457, 0.6926], ["Ti", 0.3127, 0.9103, 0.7763], ["O", 0.2388, 0.5561, 0.8487], ["O", 0.9535, 0.0864, 0.7516], ["O", 0.3228, 0.1449, 0.9602], ["O", 0.9949, 0.536, 0.9621], ["O", 0.4858, 0.5247, 0.6454], ["O", 0.3879, 0.234, 0.7332], ["Hf", 0.3252, 0.6978, 0.8802], ["O", 0.3166, 0.026, 0.8028], ["O", 0.4018, 0.3222, 0.8095], ["O", 0.0075, 0.2901, 0.7064], ["O", 0.2452, 0.3879, 0.7441], ["Hf", 0.124, 0.6727, 0.935], ["O", 0.2089, 0.9377, 0.7494], ["O", 0.5228, 0.8086, 0.8635], ["Hf", 0.2339, 0.5548, 0.7659], ["O", 0.7313, 0.9758, 0.7001], ["O", 0.3502, 0.1474, 0.6433], ["O", 0.7226, 0.3078, 0.8659]]}, "definitions": "The barrier for holes is the channel's valence edge less the insulator's, and that for electrons is the insulator's conduction edge less the channel's. By our own rule, the glass's valence edge passes over one filled level for every 20 anions, which in oxides usually puts it 0.2 to 0.7 eV under the highest, and with nitrogen can put it further. Its conduction edge passes over up to as many empty levels that are spread over fewer than ten atoms.", "run_times": ["r²SCAN and HSE06 on the channel's crystal (4 atoms): 11 s on 16 vCPUs (Intel Xeon).", "melt, quench and vibrations of the glass with PET-MAD, 6 runs (102 atoms): 2,140 to 2,190 s each on 4 vCPUs (AMD EPYC).", "r²SCAN relaxation of the glass in the DFT code, 6 runs (102 atoms): 198 to 529 s each on 16 vCPUs (AMD EPYC, Intel Xeon).", "levels of the glass in the DFT code, once with HSE06 and twice with dielectric-dependent PBE0, 6 runs (102 atoms): 435 to 1,007 s each on 16 vCPUs (AMD EPYC, Intel Xeon).", "melt and quench of the insulator on the channel with PET-MAD, 10 runs (285 atoms): 723 to 2,767 s each on 16 vCPUs (AMD EPYC, Intel Xeon).", "r²SCAN relaxation of the stack in the DFT code, 10 runs (375 atoms): 566 to 1,362 s each on 16 vCPUs (AMD EPYC, Intel Xeon)."]}